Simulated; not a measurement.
{"series": "A film of a tetragonal (P4mm) perovskite-type crystal (001), 17 cation planes thick, ending in BO₂, at the polar bulk's lattice, between TiC(001) electrodes", "what_changes": "the film", "about": "These values are gathered from the members' own records, and the series may have further members that aren't given here. A pair of members is compared in the methods that have both. The methods disagree on it if two put it in opposite orders, each by more than any stated margin, and it's otherwise too close to tell if one is within that margin. Signs are counted likewise. A percentage is null where the mean size is within the margin. Agreement between methods doesn't show that they're right.", "quantities": [{"quantity": "the electron barrier at the top electrode, with the polarisation pointing towards it, with HSE06's band edges, in eV", "methods_and_checks": ["Each is a shorted, periodic stack at 0 K, relaxed in r²SCAN+rVV10 in VASP from one domain, with interfaces that the learned potential PET-MAD proposed. The other methods are single points on that structure. The electrodes are strained onto the film, by amounts and in cells that can differ between members. An alloy is one ordered arrangement. A stack with an electrode of pure Fe, Co or Ni has collinear spin, and any other has no spin, even if it's magnetic. A barrier is the distance from the Fermi level to the film's band edge, extrapolated to its outermost cations along the straight line of the electrostatic potential at its middle's atoms, whose slope is the field. In a polar (001) fluorite that line is fitted with a tail from each face, which falls to 31% a plane, so its field is the one that the middle would have without the faces' distortions. The values with HSE06's edges are r²SCAN+rVV10's, moved by HSE06's shift of the edge in the film's bulk, so for one bulk their changes are r²SCAN+rVV10's own. These ideal interfaces miss our marks against measured ones, which are rough, oxidised and full of defects. Our 52 barriers with HSE06's edges are a mean of 0.6 eV (28%) off, counting three that we couldn't calculate as wholly wrong, and their changes between electrodes 0.47 eV (94%), with 71% of signs right. In GaN the Fermi level always came out too near the valence band, by up to 1.2 eV. In our own tests, HSE06 in the whole stack differed from its edges alone by a mean of 0.15 eV, and by up to 0.7 (25%). An electrode twice as thick moved two stacks' barriers by up to 0.07 eV (3%), and Quantum ESPRESSO matched VASP's PBEsol barriers to a mean of 0.01 eV (under 1%). Faces of nearly the same energy can have very different barriers, and the search can miss a lower one. Between HfO₂, Hf₀.₅Zr₀.₅O₂ and ZrO₂ on one electrode, beyond the usual shift between those films, 30% of the barriers differed by over 0.25 eV (14% of their mean), and the worst by 2.5 eV, which can reverse the change on switching. So such a difference may come from the face that was found, and not from the film or electrode."]}, {"quantity": "the electron barrier at the top electrode, with the polarisation pointing towards it, in eV", "methods_and_checks": ["Each is a shorted, periodic stack at 0 K, relaxed in r²SCAN+rVV10 in VASP from one domain, with interfaces that the learned potential PET-MAD proposed. The other methods are single points on that structure. The electrodes are strained onto the film, by amounts and in cells that can differ between members. An alloy is one ordered arrangement. A stack with an electrode of pure Fe, Co or Ni has collinear spin, and any other has no spin, even if it's magnetic. A barrier is the distance from the Fermi level to the film's band edge, extrapolated to its outermost cations along the straight line of the electrostatic potential at its middle's atoms, whose slope is the field. In a polar (001) fluorite that line is fitted with a tail from each face, which falls to 31% a plane, so its field is the one that the middle would have without the faces' distortions. These ideal interfaces miss our marks against measured ones, which are rough, oxidised and full of defects. Our 52 barriers with HSE06's edges are a mean of 0.6 eV (28%) off, counting three that we couldn't calculate as wholly wrong, and their changes between electrodes 0.47 eV (94%), with 71% of signs right. In GaN the Fermi level always came out too near the valence band, by up to 1.2 eV. In our own tests, HSE06 in the whole stack differed from its edges alone by a mean of 0.15 eV, and by up to 0.7 (25%). An electrode twice as thick moved two stacks' barriers by up to 0.07 eV (3%), and Quantum ESPRESSO matched VASP's PBEsol barriers to a mean of 0.01 eV (under 1%). Faces of nearly the same energy can have very different barriers, and the search can miss a lower one. Between HfO₂, Hf₀.₅Zr₀.₅O₂ and ZrO₂ on one electrode, beyond the usual shift between those films, 30% of the barriers differed by over 0.25 eV (14% of their mean), and the worst by 2.5 eV, which can reverse the change on switching. So such a difference may come from the face that was found, and not from the film or electrode."], "members": [{"member": "BaTiO₃", "note": "Its cell has 16 Å², with an electrode strained by up to 8%. It has doubts on the k-mesh. ", "r²SCAN+rVV10": -0.14, "PBEsol": -0.17, "LDA": -0.18, "RPBE": -0.16}, {"member": "KNbO₃", "note": "Its cell has 16 Å², with an electrode strained by up to 8%. It has doubts on the k-mesh. ", "r²SCAN+rVV10": -0.47, "PBEsol": -0.48, "LDA": -0.48, "RPBE": -0.47, "TASK": -0.47}, {"member": "PbZr₀.₅Ti₀.₅O₃", "note": "Its cell has 32 Å², with an electrode strained by up to 8%. It has doubts on the k-mesh. ", "r²SCAN+rVV10": -0.2, "PBEsol": -0.2, "LDA": -0.21, "RPBE": -0.2, "TASK": -0.18}]}, {"quantity": "the electron barrier at the top electrode, with the polarisation pointing away from it, with HSE06's band edges, in eV", "methods_and_checks": ["Each is a shorted, periodic stack at 0 K, relaxed in r²SCAN+rVV10 in VASP from one domain, with interfaces that the learned potential PET-MAD proposed. The other methods are single points on that structure. The electrodes are strained onto the film, by amounts and in cells that can differ between members. An alloy is one ordered arrangement. A stack with an electrode of pure Fe, Co or Ni has collinear spin, and any other has no spin, even if it's magnetic. A barrier is the distance from the Fermi level to the film's band edge, extrapolated to its outermost cations along the straight line of the electrostatic potential at its middle's atoms, whose slope is the field. In a polar (001) fluorite that line is fitted with a tail from each face, which falls to 31% a plane, so its field is the one that the middle would have without the faces' distortions. The values with HSE06's edges are r²SCAN+rVV10's, moved by HSE06's shift of the edge in the film's bulk, so for one bulk their changes are r²SCAN+rVV10's own. These ideal interfaces miss our marks against measured ones, which are rough, oxidised and full of defects. Our 52 barriers with HSE06's edges are a mean of 0.6 eV (28%) off, counting three that we couldn't calculate as wholly wrong, and their changes between electrodes 0.47 eV (94%), with 71% of signs right. In GaN the Fermi level always came out too near the valence band, by up to 1.2 eV. In our own tests, HSE06 in the whole stack differed from its edges alone by a mean of 0.15 eV, and by up to 0.7 (25%). An electrode twice as thick moved two stacks' barriers by up to 0.07 eV (3%), and Quantum ESPRESSO matched VASP's PBEsol barriers to a mean of 0.01 eV (under 1%). Faces of nearly the same energy can have very different barriers, and the search can miss a lower one. Between HfO₂, Hf₀.₅Zr₀.₅O₂ and ZrO₂ on one electrode, beyond the usual shift between those films, 30% of the barriers differed by over 0.25 eV (14% of their mean), and the worst by 2.5 eV, which can reverse the change on switching. So such a difference may come from the face that was found, and not from the film or electrode."]}, {"quantity": "the electron barrier at the top electrode, with the polarisation pointing away from it, in eV", "methods_and_checks": ["Each is a shorted, periodic stack at 0 K, relaxed in r²SCAN+rVV10 in VASP from one domain, with interfaces that the learned potential PET-MAD proposed. The other methods are single points on that structure. The electrodes are strained onto the film, by amounts and in cells that can differ between members. An alloy is one ordered arrangement. A stack with an electrode of pure Fe, Co or Ni has collinear spin, and any other has no spin, even if it's magnetic. A barrier is the distance from the Fermi level to the film's band edge, extrapolated to its outermost cations along the straight line of the electrostatic potential at its middle's atoms, whose slope is the field. In a polar (001) fluorite that line is fitted with a tail from each face, which falls to 31% a plane, so its field is the one that the middle would have without the faces' distortions. These ideal interfaces miss our marks against measured ones, which are rough, oxidised and full of defects. Our 52 barriers with HSE06's edges are a mean of 0.6 eV (28%) off, counting three that we couldn't calculate as wholly wrong, and their changes between electrodes 0.47 eV (94%), with 71% of signs right. In GaN the Fermi level always came out too near the valence band, by up to 1.2 eV. In our own tests, HSE06 in the whole stack differed from its edges alone by a mean of 0.15 eV, and by up to 0.7 (25%). An electrode twice as thick moved two stacks' barriers by up to 0.07 eV (3%), and Quantum ESPRESSO matched VASP's PBEsol barriers to a mean of 0.01 eV (under 1%). Faces of nearly the same energy can have very different barriers, and the search can miss a lower one. Between HfO₂, Hf₀.₅Zr₀.₅O₂ and ZrO₂ on one electrode, beyond the usual shift between those films, 30% of the barriers differed by over 0.25 eV (14% of their mean), and the worst by 2.5 eV, which can reverse the change on switching. So such a difference may come from the face that was found, and not from the film or electrode."]}, {"quantity": "the upward polarisation in the film's middle, as a share of the bulk's at the same strain, after relaxing from the upward state", "methods_and_checks": ["Each is a shorted, periodic stack at 0 K, relaxed in r²SCAN+rVV10 in VASP from one domain, with interfaces that the learned potential PET-MAD proposed. The other methods are single points on that structure. The electrodes are strained onto the film, by amounts and in cells that can differ between members. An alloy is one ordered arrangement. A stack with an electrode of pure Fe, Co or Ni has collinear spin, and any other has no spin, even if it's magnetic. The barriers' changes on switching also miss our mark. Eight are a mean of 0.7 eV (130%) from measured ones, which is worse than guessing no change. SrRuO₃'s screening length on BaTiO₃ is 2.1 and 3.4 times two measured ones. An electrode twice as thick moved two stacks' changes by 0.05 eV (14 and 10%). Faces of nearly the same energy can have very different barriers, and the search can miss a lower one. Between HfO₂, Hf₀.₅Zr₀.₅O₂ and ZrO₂ on one electrode, beyond the usual shift between those films, 30% of the barriers differed by over 0.25 eV (14% of their mean), and the worst by 2.5 eV, which can reverse the change on switching. So such a difference may come from the face that was found, and not from the film or electrode."], "members": [{"member": "BaTiO₃", "note": "Its cell has 16 Å², with an electrode strained by up to 8%. It has doubts on the k-mesh. ", "r²SCAN+rVV10": 0.65}, {"member": "KNbO₃", "note": "Its cell has 16 Å², with an electrode strained by up to 8%. It has doubts on the k-mesh. ", "r²SCAN+rVV10": 0.8}, {"member": "PbZr₀.₅Ti₀.₅O₃", "note": "Its cell has 32 Å², with an electrode strained by up to 8%. It has doubts on the k-mesh. "}]}, {"quantity": "the top electrode's electron barrier with the polarisation pointing away from it, less that with it pointing towards it, in eV", "methods_and_checks": ["Each is a shorted, periodic stack at 0 K, relaxed in r²SCAN+rVV10 in VASP from one domain, with interfaces that the learned potential PET-MAD proposed. The other methods are single points on that structure. The electrodes are strained onto the film, by amounts and in cells that can differ between members. An alloy is one ordered arrangement. A stack with an electrode of pure Fe, Co or Ni has collinear spin, and any other has no spin, even if it's magnetic. A barrier is the distance from the Fermi level to the film's band edge, extrapolated to its outermost cations along the straight line of the electrostatic potential at its middle's atoms, whose slope is the field. In a polar (001) fluorite that line is fitted with a tail from each face, which falls to 31% a plane, so its field is the one that the middle would have without the faces' distortions. A cubic electrode on a perovskite starts from one registry in both polarities, and otherwise each polarity has its own lowest interfaces. A change in their bonding can outweigh the imperfect screening, and reverse the sign. The barriers' changes on switching also miss our mark. Eight are a mean of 0.7 eV (130%) from measured ones, which is worse than guessing no change. SrRuO₃'s screening length on BaTiO₃ is 2.1 and 3.4 times two measured ones. An electrode twice as thick moved two stacks' changes by 0.05 eV (14 and 10%). Faces of nearly the same energy can have very different barriers, and the search can miss a lower one. Between HfO₂, Hf₀.₅Zr₀.₅O₂ and ZrO₂ on one electrode, beyond the usual shift between those films, 30% of the barriers differed by over 0.25 eV (14% of their mean), and the worst by 2.5 eV, which can reverse the change on switching. So such a difference may come from the face that was found, and not from the film or electrode."]}, {"quantity": "the top electrode's effective screening length, in Å", "methods_and_checks": ["Each is a shorted, periodic stack at 0 K, relaxed in r²SCAN+rVV10 in VASP from one domain, with interfaces that the learned potential PET-MAD proposed. The other methods are single points on that structure. The electrodes are strained onto the film, by amounts and in cells that can differ between members. An alloy is one ordered arrangement. A stack with an electrode of pure Fe, Co or Ni has collinear spin, and any other has no spin, even if it's magnetic. A barrier is the distance from the Fermi level to the film's band edge, extrapolated to its outermost cations along the straight line of the electrostatic potential at its middle's atoms, whose slope is the field. In a polar (001) fluorite that line is fitted with a tail from each face, which falls to 31% a plane, so its field is the one that the middle would have without the faces' distortions. The effective screening length is ε₀ times the barrier's change on switching, over the displacement field's. A cubic electrode on a perovskite starts from one registry in both polarities, and otherwise each polarity has its own lowest interfaces. A change in their bonding can outweigh the imperfect screening, and reverse the sign. The barriers' changes on switching also miss our mark. Eight are a mean of 0.7 eV (130%) from measured ones, which is worse than guessing no change. SrRuO₃'s screening length on BaTiO₃ is 2.1 and 3.4 times two measured ones. An electrode twice as thick moved two stacks' changes by 0.05 eV (14 and 10%). Faces of nearly the same energy can have very different barriers, and the search can miss a lower one. Between HfO₂, Hf₀.₅Zr₀.₅O₂ and ZrO₂ on one electrode, beyond the usual shift between those films, 30% of the barriers differed by over 0.25 eV (14% of their mean), and the worst by 2.5 eV, which can reverse the change on switching. So such a difference may come from the face that was found, and not from the film or electrode."]}, {"quantity": "the field along the polarisation, in MV/cm", "methods_and_checks": ["Each is a shorted, periodic stack at 0 K, relaxed in r²SCAN+rVV10 in VASP from one domain, with interfaces that the learned potential PET-MAD proposed. The other methods are single points on that structure. The electrodes are strained onto the film, by amounts and in cells that can differ between members. An alloy is one ordered arrangement. A stack with an electrode of pure Fe, Co or Ni has collinear spin, and any other has no spin, even if it's magnetic. A barrier is the distance from the Fermi level to the film's band edge, extrapolated to its outermost cations along the straight line of the electrostatic potential at its middle's atoms, whose slope is the field. In a polar (001) fluorite that line is fitted with a tail from each face, which falls to 31% a plane, so its field is the one that the middle would have without the faces' distortions. A cubic electrode on a perovskite starts from one registry in both polarities, and otherwise each polarity has its own lowest interfaces. A change in their bonding can outweigh the imperfect screening, and reverse the sign. The barriers' changes on switching also miss our mark. Eight are a mean of 0.7 eV (130%) from measured ones, which is worse than guessing no change. SrRuO₃'s screening length on BaTiO₃ is 2.1 and 3.4 times two measured ones. An electrode twice as thick moved two stacks' changes by 0.05 eV (14 and 10%). Faces of nearly the same energy can have very different barriers, and the search can miss a lower one. Between HfO₂, Hf₀.₅Zr₀.₅O₂ and ZrO₂ on one electrode, beyond the usual shift between those films, 30% of the barriers differed by over 0.25 eV (14% of their mean), and the worst by 2.5 eV, which can reverse the change on switching. So such a difference may come from the face that was found, and not from the film or electrode."]}]}